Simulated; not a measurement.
{"material": "amorphous Al₂O₃", "defect": "Sr in place of Al", "method": "These results are calculated by density functional theory, in the hybrid HSE06 unless a key names another functional. The film is modelled by 6 periodic cells, with no surface, which were chosen from 8 for a low energy and a wide gap. First the learned potential PET-MAD-S 1.6 quenched them from the melt at about 60 K/ps, with springs to keep hot anions from pairing. r²SCAN then aged each by keeping whichever of over 100 local disturbances lowered it, and r²SCAN+rVV10 relaxed it to zero stress. Plain r²SCAN then relaxed its atoms once more. Each site is a random Al atom of a cell. The film only relaxes about the defect, and isn't melted or annealed with it, so an impurity that was there during growth may be bonded otherwise. Our plane-wave PAW DFT code relaxed each charge at fixed volume and spin, first in r²SCAN (500 eV) from distorted starts and from the neighbouring charges' structures, and then in HSE06 (450 eV) from the best of those, at the k-point (¼, ¼, ¼), with Γ too for the band edges. Spin–orbit coupling and zero-point motion are left out. Charged cells have Kumagai and Oba's correction, and vertical levels that of Gake et al., both in our own code, with the film's dielectric constants from perturbation theory in r²SCAN, at Γ in one to three of its cells.", "known_error": "In our tests, mostly on vacancies, H and main-group guests in oxides and nitrides, a site's thermodynamic level in HSE06 moved by 0.05 eV in VASP at the same structures (root mean square), by 0.2 in a cell four times as large, and by 0.2 with 60% more starts, which moved a mean of six sites by 0.1. Most hardly moved, and a few by 1 eV or more. Those starts moved HSE06's vertical levels by 0.4 eV, and formation energies in both HSE06 and r²SCAN by 0.2, apart from two sites in Si₃N₄. Where we compared them, HSE06's gaps of such cells lay from about 1.5 eV under measured ones (SiO₂ and AlN) to about 1 over (Nb₂O₅), so whether a level near an edge is in a real film's gap isn't settled.", "check_against_measurements": "In HSE06, eleven vertical levels in amorphous oxides were 0.9 eV from measured absorption, photoemission and detrapping energies (root mean square), which misses our bar of 0.6, though an absorption also has the attraction that these leave out. The error in a change was 1.2 eV, against 2.1 for predicting none. HSE06's thermodynamic levels in two silicate glasses failed against redox potentials in melts: under 80% of pairs were in order, and changes were worse than predicting none. A melt compensates each charge and these cells don't, and the errors follow the defect's charge, by about 1 eV for each unit.", "definitions": "A level is the Fermi level at which two relaxed charges are equal in energy, whatever barrier lies between them. A vertical level keeps the atoms of its first charge, and has no attraction between electron and hole. Each method's edges are its own highest filled and lowest empty levels of the same cell with nothing added. They can be tail states, and they and the film's own traps can lie on the miscoordinated atoms that a fast quench leaves. U is the level at which a charge gains an electron less that at which it loses one. It is given only at sites where every carrier is on or beside the defect, and the spin on the Sr changes in both steps with no bond between anions made or broken, so its mean needn't be the difference of the mean levels. A carrier counts as spread if under about half of it lies in a sphere of 15 atoms' volume. So small a cell can't hold a shallow, hydrogen-like state. A state with no unpaired electron is spin-restricted. Each method has its own state of each charge, which is the lowest that it found, except that one with a spread carrier has to be 0.7 eV lower to count, and one with a carrier trapped elsewhere 0.5 eV. Charges that weren't tried can be lower, as the film itself can trap further carriers. A bond is any contact within 0.45 Å of the covalent radii's sum that no third atom bridges at over 80°. Formation energies have the Fermi level at the method's own valence edge, and exchange atoms with fcc Sr and fcc Al. They leave out what the glass itself gained, where undoing the defect shows a gain. If the Sr held all the change, its formal valence would be the charge plus 3. An atom's spin or share is that in its Voronoi cell.", "charges_tried": ["0", "−1"], "site": "3 of 6", "place_angstrom": [8.14, 10.13, 8.16], "bonds_of_the_Al_that_was_there_in_r2scan": "O at 1.77, O at 1.81, O at 1.89, O at 1.89, O at 1.90 Å", "the_host_cells_atoms_by_number_of_bonds_in_r2scan": {"Al": {"4": 24, "5": 19, "6": 1}, "O": {"2": 4, "3": 59, "4": 3}}, "structure_before_relaxing_made_from_the_r2scan_host": {"lattice_angstrom": [[10.36, -0.039, 0.271], [-0.034, 10.699, -0.003], [0.277, 0.0, 10.578]], "positions_angstrom": {"Al1": [6.64, 3.49, 2.89], "Al2": [4.87, 0.6, 7.61], "Al3": [2.27, 4.06, 1.76], "Al4": [3.29, 3.56, 9.6], "Al5": [0.26, 8.84, 6.88], "Al6": [3.86, 2.22, 3.16], "Al7": [3.17, 7.87, 3.93], "Al8": [5.97, -0.2, 2.23], "Al9": [10.06, 8.43, 10.14], "Al10": [8.07, 2.17, 9.55], "Al11": [4.71, -0.04, 4.65], "Al12": [0.46, 6.26, 5.13], "Al13": [3.46, 5.35, 4.43], "Al14": [5.37, 5.02, 0.51], "Al15": [1.55, 4.8, 7.58], "Al16": [7.13, 4.72, 5.48], "Al17": [10.1, 0.79, 10.67], "Al18": [1.89, 7.46, 0.78], "Al19": [8.29, 7.27, 4.02], "Al20": [7.85, 9.95, 4.78], "Al21": [5.95, 6.98, 3.01], "Al22": [2.87, 0.37, 9.79], "Al23": [0.23, 5.87, 2.11], "Al24": [1.54, 1.74, 7.71], "Al25": [4.91, 2.13, 0.48], "Al26": [2.73, 7.64, 8.69], "Al27": [7.89, 6.03, 0.9], "Al28": [6.01, 8.45, 6.64], "Al29": [8.56, 1.35, 2.71], "Al30": [9.77, 3.57, 4.16], "Al31": [2.48, 9.98, 6.29], "Al32": [5.62, 10.11, 9.77], "Al33": [0.95, 1.42, 2.79], "Al34": [4.57, 7.96, 0.97], "Al35": [2.71, 10.08, 2.18], "Al36": [9.54, 3.67, 7.27], "Al37": [4.51, 5.61, 7.4], "Al38": [10.14, 9.27, 2.44], "Al39": [4.81, 3.06, 5.75], "Al40": [7.15, 7.49, 9.43], "Al41": [9.93, 0.85, 5.75], "Al42": [10.46, 4.06, 10.46], "Al43": [6.22, 3.58, 8.28], "O44": [9.73, 6.1, 3.99], "O45": [8.01, 3.18, 8.09], "O46": [0.76, 10.31, 5.93], "O47": [9.71, 9.16, 8.56], "O48": [5.12, 10.07, 6.33], "O49": [7.03, 6.0, 4.34], "O50": [5.39, 2.39, 2.24], "O51": [5.5, 8.72, 2.36], "O52": [8.98, 8.91, 3.73], "O53": [2.1, 6.56, 4.51], "O54": [1.24, 0.91, 9.28], "O55": [1.8, 3.81, 10.6], "O56": [6.08, 3.57, 4.6], "O57": [1.96, 5.85, 1.54], "O58": [8.75, 4.0, 5.64], "O59": [3.99, 3.88, 0.65], "O60": [2.33, 10.07, 0.54], "O61": [8.89, 0.64, 4.27], "O62": [9.52, 5.29, 1.0], "O63": [4.83, 7.33, 7.3], "O64": [8.72, 0.54, 9.47], "O65": [9.81, 9.76, 0.74], "O66": [3.24, 9.4, 4.8], "O67": [7.5, 0.5, 1.72], "O68": [6.82, 5.84, 10.0], "O69": [4.52, 6.76, 4.11], "O70": [0.61, 4.18, 2.72], "O71": [6.48, 0.24, 8.48], "O72": [6.27, 4.9, 6.99], "O73": [6.35, -0.06, 4.04], "O74": [3.4, 4.04, 3.31], "O75": [10.36, 2.04, 7.15], "O76": [5.26, 6.37, 12.15], "O77": [8.5, 10.51, 6.46], "O78": [2.94, 0.8, 7.09], "O79": [3.82, 1.87, 9.85], "O80": [7.62, 7.09, 2.31], "O81": [2.41, 2.12, 2.14], "O82": [4.13, 1.72, 4.85], "O83": [1.13, 10.33, 2.92], "O84": [2.72, 6.01, 7.96], "O85": [10.08, 7.45, 6.29], "O86": [6.79, 4.61, 1.56], "O87": [3.88, 4.59, 5.97], "O88": [6.04, 8.53, 10.32], "O89": [5.19, 0.34, 0.63], "O90": [4.09, 0.24, 2.92], "O91": [7.08, 8.35, 5.21], "O92": [0.41, 2.14, 4.32], "O93": [2.04, 8.68, 7.39], "O94": [2.98, 8.29, 2.2], "O95": [10.09, 1.34, 1.84], "O96": [8.33, 3.04, 3.17], "O97": [6.45, 2.78, 9.97], "O98": [4.09, 10.17, 8.88], "O99": [7.21, 8.49, 7.98], "O100": [10.36, 4.52, 8.72], "O101": [8.67, 7.4, 10.3], "O102": [3.35, 7.56, -0.3], "O103": [0.7, 4.76, 6.04], "O104": [5.34, 2.32, 7.24], "O105": [2.33, 3.29, 8.04], "O106": [1.25, 7.65, 9.76], "O107": [4.68, 4.48, 8.83], "O108": [9.48, 2.62, 10.47], "O109": [10.73, 7.66, 2.03], "Sr110": [8.14, 10.13, 8.16]}}, "gap_in_hse06_ev": 5.53, "gap_in_r2scan_ev": 4.41, "levels": [{"charges": "0/−1", "above_valence_edge_in_hse06_ev": 1.1, "below_conduction_edge_in_hse06_ev": 4.43, "above_valence_edge_in_r2scan_ev": 0.59, "notes_on_hse06": ["Here the spin changes on the atoms beside the Sr, and hardly on the Sr itself."]}], "vertical_levels": [{"from_charge": "0", "to_charge": "−1", "above_valence_edge_in_hse06_ev": 3.07, "below_conduction_edge_in_hse06_ev": 2.46}], "states_in_hse06": [{"charge": "0", "unpaired_electrons": 1, "carriers": "on or beside the defect", "lowest_of_the_charges_tried_at_fermi_levels": "below 1.10 eV", "formation_energy_in_r2scan_ev": 1.83, "bonds_of_the_added_Sr": "O at 2.30, O at 2.35, O at 2.43, O at 2.46, O at 2.71, O at 3.05 Å", "atoms_with_most_spin": [{"atom": "O108", "spin": 0.49, "from_the_added_atom_angstrom": 4.8, "bonds": "Al at 1.85, Al at 1.86, Al at 1.99 Å"}, {"atom": "O64", "spin": 0.48, "from_the_added_atom_angstrom": 2.7, "bonds": "Al at 1.78, Al at 1.80, Sr at 2.71 Å"}], "other_minima": [{"uncorrected_energy_over_this_in_hse06_ev": -0.34, "unpaired_electrons": 1, "carriers": "some trapped elsewhere in the film"}], "unpaired_electrons_tried_in_either_method": [1], "starts": {"HSE06": 3, "r²SCAN": 12}, "largest_force_ev_per_angstrom": 0.021, "relaxed_positions_of_atoms_that_moved_over_0.15_angstrom": {"Al2": [5.04, 0.99, 7.65], "Al5": [0.84, 9.17, 7.12], "Al6": [3.72, 2.14, 3.2], "Al8": [5.81, 0.02, 2.16], "Al9": [9.99, 8.15, 10.27], "Al10": [7.71, 2.14, 9.48], "Al12": [0.51, 6.49, 5.31], "Al13": [3.38, 5.37, 4.26], "Al15": [1.38, 4.79, 7.73], "Al16": [7.31, 4.58, 5.71], "Al17": [10.49, 0.26, 10.36], "Al18": [1.91, 7.42, 0.98], "Al19": [8.35, 7.21, 4.3], "Al20": [8.07, 10.37, 4.16], "Al21": [5.96, 7.38, 3.12], "Al22": [3.03, 0.27, 9.32], "Al23": [0.27, 5.87, 2.29], "Al24": [1.64, 1.6, 7.47], "Al25": [4.74, 2.17, 0.47], "Al26": [2.56, 7.51, 8.94], "Al27": [7.89, 5.9, 1.24], "Al28": [6.51, 7.1, 6.41], "Al29": [8.59, 1.53, 1.67], "Al30": [9.67, 3.33, 4.03], "Al31": [4.1, 9.15, 6.94], "Al32": [5.78, 10.24, 9.85], "Al33": [0.72, 1.23, 2.49], "Al34": [4.67, 8.01, 0.86], "Al35": [2.77, 10.2, 1.86], "Al37": [4.22, 5.66, 7.3], "Al39": [4.84, 3.22, 5.68], "Al40": [7.08, 7.23, 9.43], "Al41": [10.19, 1.06, 5.82], "Al42": [10.33, 3.96, 10.62], "Al43": [6.16, 4.06, 8.44], "O44": [9.87, 6.2, 4.14], "O45": [7.89, 3.4, 8.1], "O46": [0.92, 10.76, 6.38], "O47": [10.11, 9.16, 8.82], "O48": [5.38, 10.41, 6.41], "O49": [7.94, 6.18, 5.71], "O51": [5.6, 8.88, 2.19], "O52": [8.91, 8.82, 3.87], "O54": [1.37, 0.79, 9.0], "O56": [6.17, 3.84, 4.54], "O57": [1.99, 5.81, 1.73], "O58": [8.78, 3.65, 5.56], "O60": [2.26, 10.09, 0.21], "O61": [9.17, 0.31, 2.91], "O62": [9.52, 5.23, 1.2], "O63": [4.75, 7.4, 7.0], "O64": [9.09, 1.01, 9.51], "O65": [9.69, 9.55, 0.76], "O66": [3.66, 9.22, 5.09], "O67": [7.14, 0.72, 1.18], "O68": [6.55, 5.57, 9.63], "O69": [4.48, 6.69, 3.85], "O71": [6.58, 0.75, 8.81], "O72": [6.09, 5.2, 6.92], "O73": [6.41, 0.09, 3.87], "O75": [10.45, 2.27, 7.08], "O76": [5.6, 6.5, 11.96], "O77": [8.6, 11.05, 5.66], "O78": [3.27, 0.91, 7.41], "O80": [7.57, 6.69, 2.78], "O83": [1.2, 10.25, 2.71], "O84": [2.54, 6.09, 7.91], "O85": [10.56, 7.93, 6.36], "O87": [3.79, 4.67, 5.84], "O88": [6.15, 8.57, 10.17], "O89": [4.79, 0.29, 0.67], "O91": [6.61, 7.93, 4.78], "O92": [0.3, 1.93, 4.08], "O93": [2.48, 8.8, 7.74], "O95": [10.34, 1.45, 1.17], "O96": [8.29, 2.81, 2.97], "O97": [6.23, 3.02, 10.03], "O98": [4.47, 10.03, 8.71], "O99": [7.31, 7.78, 7.82], "O100": [10.25, 4.43, 8.91], "O101": [8.51, 7.17, 10.51], "O103": [0.44, 5.02, 6.28], "O104": [5.51, 2.66, 7.19], "O106": [1.17, 7.34, 9.98], "O107": [4.41, 4.57, 8.72], "O108": [8.87, 2.84, 10.75], "Sr110": [8.14, 9.98, 7.64]}}, {"charge": "−1", "unpaired_electrons": 0, "lowest_of_the_charges_tried_at_fermi_levels": "above 1.10 eV", "formation_energy_in_r2scan_ev": 2.42, "correction_included_in_hse06_ev": -0.01, "bonds_of_the_added_Sr": "O at 2.33, O at 2.39, O at 2.41, O at 2.44, O at 2.46 Å", "unpaired_electrons_tried_in_either_method": [0], "starts": {"HSE06": 2, "r²SCAN": 8}, "largest_force_ev_per_angstrom": 0.028, "relaxed_positions_of_atoms_that_moved_over_0.15_angstrom": {"Al2": [5.04, 0.97, 7.63], "Al4": [3.15, 3.49, 9.55], "Al5": [0.82, 9.13, 7.07], "Al6": [3.7, 2.13, 3.19], "Al8": [5.84, 0.04, 2.14], "Al9": [9.98, 8.12, 10.23], "Al10": [7.83, 2.12, 9.55], "Al12": [0.5, 6.47, 5.28], "Al13": [3.39, 5.35, 4.27], "Al15": [1.38, 4.78, 7.75], "Al16": [7.29, 4.57, 5.73], "Al17": [10.34, 0.3, 10.3], "Al18": [1.91, 7.42, 0.98], "Al19": [8.33, 7.23, 4.29], "Al20": [8.08, 10.42, 4.13], "Al21": [5.95, 7.39, 3.11], "Al22": [3.01, 0.25, 9.35], "Al23": [0.27, 5.89, 2.3], "Al24": [1.62, 1.57, 7.5], "Al26": [2.54, 7.5, 8.94], "Al27": [7.89, 5.89, 1.25], "Al28": [6.5, 7.11, 6.41], "Al29": [8.61, 1.67, 1.63], "Al30": [9.67, 3.35, 4.06], "Al31": [4.08, 9.12, 6.93], "Al32": [5.74, 10.22, 9.8], "Al33": [0.68, 1.22, 2.47], "Al34": [4.65, 8.03, 0.86], "Al35": [2.75, 10.17, 1.9], "Al37": [4.23, 5.63, 7.32], "Al39": [4.83, 3.2, 5.68], "Al40": [7.07, 7.22, 9.43], "Al41": [10.19, 1.06, 5.83], "Al42": [10.28, 3.98, 10.64], "Al43": [6.17, 4.01, 8.46], "O44": [9.84, 6.2, 4.13], "O45": [7.9, 3.39, 8.12], "O46": [0.91, 10.75, 6.39], "O47": [10.08, 8.98, 8.72], "O48": [5.34, 10.39, 6.39], "O49": [7.91, 6.18, 5.69], "O50": [5.26, 2.33, 2.26], "O51": [5.6, 8.9, 2.18], "O54": [1.34, 0.69, 9.01], "O56": [6.16, 3.83, 4.56], "O57": [2.0, 5.81, 1.74], "O58": [8.78, 3.66, 5.59], "O60": [2.37, 10.02, 0.23], "O61": [9.19, 0.37, 2.89], "O62": [9.53, 5.29, 1.22], "O63": [4.74, 7.37, 6.98], "O64": [8.98, 0.81, 9.35], "O65": [9.69, 9.53, 0.71], "O66": [3.63, 9.21, 5.08], "O67": [7.18, 0.8, 1.22], "O68": [6.51, 5.57, 9.66], "O69": [4.49, 6.68, 3.88], "O71": [6.5, 0.73, 8.77], "O72": [6.09, 5.19, 6.94], "O73": [6.4, 0.1, 3.86], "O75": [10.46, 2.27, 7.09], "O76": [5.56, 6.52, 11.99], "O77": [8.6, 11.06, 5.64], "O78": [3.26, 0.92, 7.44], "O80": [7.56, 6.71, 2.77], "O81": [2.28, 2.02, 2.12], "O83": [1.18, 10.25, 2.7], "O84": [2.55, 6.06, 7.93], "O85": [10.56, 7.96, 6.23], "O87": [3.78, 4.65, 5.85], "O88": [6.14, 8.56, 10.17], "O89": [4.85, 0.3, 0.64], "O91": [6.6, 7.95, 4.78], "O92": [0.3, 1.94, 4.09], "O93": [2.45, 8.74, 7.69], "O95": [10.33, 1.45, 1.12], "O96": [8.28, 2.86, 3.02], "O97": [6.25, 2.98, 10.02], "O98": [4.41, 9.96, 8.69], "O99": [7.28, 7.77, 7.82], "O100": [10.24, 4.46, 8.92], "O101": [8.49, 7.15, 10.51], "O103": [0.44, 5.02, 6.29], "O104": [5.51, 2.64, 7.17], "O106": [1.17, 7.32, 10.0], "O107": [4.41, 4.52, 8.72], "O108": [8.85, 2.95, 10.82], "Sr110": [8.13, 10.0, 7.65]}}]}